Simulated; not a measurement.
{"property": "hyperfine couplings of a paramagnetic defect, as ESR and ENDOR would see them", "host": "polar orthorhombic HfO₂", "formula": "HfO2", "defect": "La on a site of Hf next to an interstitial H", "symbol": "La_Hf–H_i", "charge": -1, "spin_S": "1/2", "method": "Every coupling is calculated by DFT, and not measured, in the plane-wave PAW program VASP 6.6.1 (a patched build), with the tensors as in Szász, Hornos, Marsman and Gali (Phys. Rev. B 88, 075202). Each is under its method's name: the screened hybrid HSE06; DD-PBE0, an unscreened hybrid with a share of 1/ε∞ = 0.212 of exact exchange (with ε∞ from r²SCAN in our DFT code); the meta-GGA r²SCAN; or the GGA PBEsol. With less exact exchange a trapped carrier tends to spread further. The cell has 144 sites, on r²SCAN's lattice from our DFT code, with the Γ point alone, a cutoff of 400 eV and the PAW files H, Hf_sv, La_GW and O. The starting structure and the spin came from an earlier search over sites, shapes and spins, in r²SCAN and HSE06 in our DFT code. HSE06 relaxed it at that spin, aiming at forces under 0.05 eV/Å. Each method was then made self-consistent at that one structure and spin, from HSE06's orbitals. The contact term includes VASP's perturbative term for the core's polarisation at O, which VASP finds with a GGA's potential in every method. It leaves out the frozen core's polarisation at Hf and La. No quadrupole coupling is given for La and Hf, as the field gradient there depends too much on the PAW file or on spin–orbit coupling. The calculation is scalar-relativistic, with no spin–orbit coupling, and so has no g shift and no orbital term. It has no vibrations either. Nuclear spins, moments and abundances are from EasySpin's table, after Stone (IAEA INDC(NDS)-0658 and 0650).", "lab_check": "For nuclei other than transition-metal guests' own, the method passed its check against 73 measured couplings of 45 centres: HSE06's median error in a coupling's size was 7%, with 65 within 30%. DD-PBE0's was 7%, r²SCAN's 10% and PBEsol's 19%. HSE06's median error in 16 measured quadrupole couplings' sizes was 8%, and 58 of 71 centres had the point group of their source's model. Signs weren't checked, and many of the measured values were read from abstracts or from others' tables. Another 8 measured centres have no finished calculation.", "known_error": "In tests in HSE06 on a few centres, the largest coupling of the atom with the most spin changed by up to 7% in a cell twice as large (5 centres, in SiC, AlN, Si₃N₄ and HfO₂), by up to 3% with a higher cutoff and finer grids (9 centres), and by under 1% when relaxed further (10). In the first two of those tests, weaker couplings changed by up to 11% and 6%. All of those were at the Γ point. For five more centres in smaller cells of InGaZnO₄, In₂O₃ and ZnO, three of them at a mean-value point, the higher cutoff and finer grids changed none by over 4%. In narrower gaps the spin reaches further, and the errors are larger: for Se⁺ in Si, in PBEsol, 512 sites on a mesh changed the nearest Si's coupling by about 20%, and a weaker one by over a factor of two. Each PAW file was tested on a few small radicals or free ions, against all-electron X2C in PySCF in the same functional, with the coupling's operator by our own code. Each isotope below has VASP's error in a for the worst test with s-like spin, and for the worst with pure p or d spin, whose a comes from polarisation alone, where there was such a test. Those errors are percentages of the all-electron HSE06 value, and a positive one lies on the side away from zero. With p or d spin, much of r²SCAN's and PBEsol's difference from HSE06 in a is this error in the core's treatment, so b and the atoms' spins compare the functionals more fairly. The field gradients weren't tested in that way. Quadrupole couplings of B, Zn, Ga, Ge and In may be somewhat off. Searching 61 defects again, with three times the random moves, found a lower state at 7 of their 183 stable charges (4%).", "definitions": "Couplings are for H = S·A·I, with the state's whole spin S, and include the sign of the isotope's magnetic moment. The isotropic part a is the contact term. The axial part b is half of the dipolar principal value of largest size, so an axial tensor has a + 2b along its axis and a − b across it. At g = 2, 28.0 MHz splits a line by 1 mT. Vzz is the electric field gradient's principal value of largest size, and η is |Vxx − Vyy|/|Vzz|. In the methods other than HSE06, b and Vzz are from the principal values whose axes lie nearest to HSE06's. An atom's spin is the net spin, in electrons, of all the space that is nearer to it than to any other atom, so a vacancy's is shared among its neighbours. The parts by angular momentum are those within its PAW sphere, which misses much of a diffuse orbital and can take in some of a neighbour's. Places are in Å from the defect's middle. They and the axes are in the Cartesian frame of the primitive cell below. A small v is a vacancy.", "notes": ["In the search this charge was never the lowest, at any Fermi level in the gap, so it would be seen only out of equilibrium, as after light or irradiation.", "In the search for starts this host's cell held electrons even around isovalent Zr, so a weakly held electron may be partly the host's own."], "structure_in_HSE06": {"in_words": "One H lies between the sites, with 1 O at 1.61 Å. One La lies on a 7-fold site of Hf, with 8 O at 2.26 to 3.02 Å and 1 H at 2.34 Å. Those two atoms are 2.34 Å apart.", "atoms_as_element_x_y_z_spin": ["H 0.08 -1.16 0.13 0.50", "La -0.08 1.16 -0.13 0.01", "O 0.88 -0.61 -1.15 0.25", "Hf 0.19 -1.48 2.32 0.04", "O -1.43 -2.49 1.06 0.05", "O 1.36 2.35 1.18 0.00", "O 1.29 -2.89 1.06 0.03", "O -2.03 0.14 -1.02 0.00", "O 1.89 -0.41 1.52 0.02", "O -0.75 0.25 1.98 0.04", "O -1.32 2.69 -1.53 0.00", "O -1.46 2.67 1.17 0.00", "O 1.54 2.34 -1.53 0.00", "O -1.19 -2.47 -1.50 0.00", "Hf 2.51 -1.54 -0.23 -0.01", "Hf -0.16 -3.82 -0.21 0.00", "O 1.43 -2.94 -1.49 0.00", "Hf -2.82 -1.49 -0.21 0.00"]}, "spin_on_all_atoms_by_element": {"HSE06": {"H": 0.5, "Hf": 0.06, "La": 0.01, "O": 0.43}, "DD-PBE0": {"H": 0.5, "Hf": 0.06, "La": 0.01, "O": 0.43}, "r²SCAN": {"H": 0.49, "Hf": 0.06, "La": 0.01, "O": 0.43}, "PBEsol": {"H": 0.46, "Hf": 0.09, "La": 0.01, "O": 0.44}}, "isotopes": {"¹H": {"I": "1/2", "γ/2π_MHz/T": 42.577, "natural_abundance_percent": 99.9885, "tests_on_radicals": {"with s-like spin": {"all_electron_a_in_HSE06_MHz": 1440, "VASP's_error_percent": {"HSE06": 0, "r²SCAN": 1, "PBEsol": 0}}}}, "¹³⁹La": {"I": "7/2", "γ/2π_MHz/T": 6.061, "Q_barn": 0.2, "natural_abundance_percent": 99.91, "tests_on_radicals": {"with pure d spin": "none", "with s-like spin": {"all_electron_a_in_HSE06_MHz": 2920, "VASP's_error_percent": {"HSE06": -8, "r²SCAN": -11, "PBEsol": -17}}, "VASP's_error_in_b_in_HSE06_percent": -2}}, "¹⁷O": {"I": "5/2", "γ/2π_MHz/T": -5.774, "Q_barn": -0.0256, "natural_abundance_percent": 0.038, "tests_on_radicals": {"with s-like spin": {"all_electron_a_in_HSE06_MHz": -275, "VASP's_error_percent": {"HSE06": 3, "r²SCAN": 15, "PBEsol": 6}}, "with pure p spin": {"all_electron_a_in_HSE06_MHz": -58.8, "VASP's_error_percent": {"HSE06": 5, "r²SCAN": 69, "PBEsol": 19}}, "VASP's_error_in_b_in_HSE06_percent": 2}}, "¹⁷⁷Hf": {"I": "7/2", "γ/2π_MHz/T": 1.728, "Q_barn": 3.37, "natural_abundance_percent": 18.6, "tests_on_radicals": {"with pure d spin": "none", "with s-like spin": {"all_electron_a_in_HSE06_MHz": 511, "VASP's_error_percent": {"HSE06": 10, "r²SCAN": 10, "PBEsol": 12}}, "VASP's_error_in_b_in_HSE06_percent": -7}}}, "about_the_shells": "No symmetry was imposed on the runs. The approximate point group has those of the crystal's operations that keep the nearby atoms within 0.07 Å (0.2 Å in a flexible network, if its bonds match), and the main spins and their couplings within 15%, in HSE06 or on a mesh if one was run. Spins and tensors are averaged over it, since the supercell and its k-point often have less symmetry than the defect. Where they split like nuclei by more than that, the group found is too low. A shell is the nuclei of one element that lie about as far from the defect's middle and whose principal values match within about 5% of the largest, by symmetry or by chance. Its values are their mean, and its place, neighbours and axis are those of one of them. Only the defect's own atoms, those with the most spin and the most strongly coupled are given, and none that lies nearly as close to the defect's image in the next cell. The values are for one frozen structure, whose spin can be gathered on fewer atoms than ESR finds. A real centre that hops or tunnels between like distortions shows their average, and one on another of the host's sites may differ.", "approximate_point_group": "C1", "shells": [{"nucleus": "¹H", "count": 1, "role": "the defect's own and the one with the most spin in HSE06", "place_Å": "0.08 -1.16 0.13", "neighbours": "1 O at 1.61 Å, 2 Hf at 2.21 to 2.48 Å and 1 La at 2.34 Å", "spin_on_each_atom": {"HSE06": 0.504, "DD-PBE0": 0.499, "r²SCAN": 0.495, "PBEsol": 0.456}, "spin_in_its_sphere_in_HSE06": {"s": 0.229, "p": 0.004}, "isotropic_a_MHz": {"HSE06": 876, "DD-PBE0": 867, "r²SCAN": 904, "PBEsol": 761}, "axial_b_MHz": {"HSE06": 5.37, "DD-PBE0": 5.32, "r²SCAN": 5.37, "PBEsol": 5.04}, "principal_values_in_HSE06_MHz": [887, 875, 866], "axis_of_b_in_HSE06": "0.03 0.04 1.00"}, {"nucleus": "¹³⁹La", "count": 1, "role": "the defect's own", "place_Å": "-0.08 1.16 -0.13", "from_the_nearest_atom_with_the_most_spin_Å": 2.34, "neighbours": "8 O at 2.26 to 3.02 Å and 1 H at 2.34 Å", "spin_on_each_atom": {"HSE06": 0.006, "DD-PBE0": 0.007, "r²SCAN": 0.007, "PBEsol": 0.012}, "spin_in_its_sphere_in_HSE06": {"p": 0.001, "d": 0.001, "f": 0.004}, "isotropic_a_MHz": {"HSE06": -8.68, "DD-PBE0": -8.42, "r²SCAN": -6.17, "PBEsol": -6.55}, "axial_b_MHz": {"HSE06": 4.11, "DD-PBE0": 4.2, "r²SCAN": 4.49, "PBEsol": 4.34}, "principal_values_in_HSE06_MHz": [-13.1, -12.5, -0.45], "axis_of_b_in_HSE06": "-0.08 0.99 -0.09"}, {"nucleus": "¹⁷O", "count": 1, "place_Å": "0.88 -0.61 -1.15", "from_the_nearest_atom_with_the_most_spin_Å": 1.61, "neighbours": "1 H at 1.61 Å, 2 Hf at 2.03 to 2.09 Å and 1 La at 2.26 Å", "spin_on_each_atom": {"HSE06": 0.253, "DD-PBE0": 0.251, "r²SCAN": 0.249, "PBEsol": 0.231}, "spin_in_its_sphere_in_HSE06": {"s": 0.013, "p": 0.211}, "isotropic_a_MHz": {"HSE06": -97.1, "DD-PBE0": -93.6, "r²SCAN": -107, "PBEsol": -74.2}, "core's_part_of_a_in_HSE06_MHz": 35.1, "axial_b_MHz": {"HSE06": -42.1, "DD-PBE0": -41.8, "r²SCAN": -41.5, "PBEsol": -37.2}, "principal_values_in_HSE06_MHz": [-181, -55.0, -54.9], "axis_of_b_in_HSE06": "-0.51 -0.43 0.74", "quadrupole_coupling_eQVzz/h_MHz": {"HSE06": -3.85, "DD-PBE0": -3.86, "r²SCAN": -3.88, "PBEsol": -3.76}, "η_in_HSE06": 0.69}, {"nucleus": "¹⁷O", "count": 1, "place_Å": "-1.43 -2.49 1.06", "from_the_nearest_atom_with_the_most_spin_Å": 2.22, "neighbours": "4 Hf at 2.10 to 2.29 Å and 1 H at 2.22 Å", "spin_on_each_atom": {"HSE06": 0.047, "DD-PBE0": 0.047, "r²SCAN": 0.048, "PBEsol": 0.051}, "spin_in_its_sphere_in_HSE06": {"s": 0.004, "p": 0.036}, "isotropic_a_MHz": {"HSE06": -32.7, "DD-PBE0": -32.0, "r²SCAN": -35.7, "PBEsol": -28.0}, "core's_part_of_a_in_HSE06_MHz": 5.84, "axial_b_MHz": {"HSE06": -7.74, "DD-PBE0": -7.79, "r²SCAN": -7.99, "PBEsol": -7.9}, "principal_values_in_HSE06_MHz": [-48.2, -25.0, -24.9], "axis_of_b_in_HSE06": "0.62 0.65 -0.44", "quadrupole_coupling_eQVzz/h_MHz": {"HSE06": -1.37, "DD-PBE0": -1.37, "r²SCAN": -1.38, "PBEsol": -1.35}, "η_in_HSE06": 0.31}, {"nucleus": "¹⁷O", "count": 1, "place_Å": "1.29 -2.89 1.06", "from_the_nearest_atom_with_the_most_spin_Å": 2.3, "neighbours": "4 Hf at 2.13 to 2.23 Å and 1 H at 2.30 Å", "spin_on_each_atom": {"HSE06": 0.035, "DD-PBE0": 0.035, "r²SCAN": 0.035, "PBEsol": 0.039}, "spin_in_its_sphere_in_HSE06": {"s": 0.002, "p": 0.028}, "isotropic_a_MHz": {"HSE06": -14.9, "DD-PBE0": -14.5, "r²SCAN": -16.9, "PBEsol": -12.2}, "core's_part_of_a_in_HSE06_MHz": 4.68, "axial_b_MHz": {"HSE06": -6.11, "DD-PBE0": -6.15, "r²SCAN": -6.27, "PBEsol": -6.34}, "principal_values_in_HSE06_MHz": [-27.1, -8.84, -8.75], "axis_of_b_in_HSE06": "-0.36 0.77 -0.54", "quadrupole_coupling_eQVzz/h_MHz": {"HSE06": -1.36, "DD-PBE0": -1.36, "r²SCAN": -1.35, "PBEsol": -1.35}, "η_in_HSE06": 0.6}, {"nucleus": "¹⁷⁷Hf", "count": 1, "place_Å": "-2.45 -3.81 2.33", "from_the_nearest_atom_with_the_most_spin_Å": 4.28, "neighbours": "7 O at 2.02 to 2.26 Å", "spin_on_each_atom": {"HSE06": 0.006, "DD-PBE0": 0.007, "r²SCAN": 0.007, "PBEsol": 0.008}, "spin_in_its_sphere_in_HSE06": {"p": 0.001, "d": 0.006}, "isotropic_a_MHz": {"HSE06": 18.6, "DD-PBE0": 19.1, "r²SCAN": 19.5, "PBEsol": 22.1}, "axial_b_MHz": {"HSE06": 1.15, "DD-PBE0": 1.17, "r²SCAN": 1.12, "PBEsol": 1.36}, "principal_values_in_HSE06_MHz": [20.9, 17.6, 17.3], "axis_of_b_in_HSE06": "0.41 0.68 -0.60"}, {"nucleus": "¹⁷O", "count": 1, "place_Å": "-0.75 0.25 1.98", "from_the_nearest_atom_with_the_most_spin_Å": 2.47, "neighbours": "2 Hf at 2.00 to 2.03 Å and 1 La at 2.40 Å", "spin_on_each_atom": {"HSE06": 0.036, "DD-PBE0": 0.036, "r²SCAN": 0.036, "PBEsol": 0.041}, "spin_in_its_sphere_in_HSE06": {"s": 0.001, "p": 0.027}, "isotropic_a_MHz": {"HSE06": -8.9, "DD-PBE0": -8.55, "r²SCAN": -11.2, "PBEsol": -6.25}, "core's_part_of_a_in_HSE06_MHz": 4.55, "axial_b_MHz": {"HSE06": -5.93, "DD-PBE0": -5.98, "r²SCAN": -6.05, "PBEsol": -6.09}, "principal_values_in_HSE06_MHz": [-20.8, -3.06, -2.88], "axis_of_b_in_HSE06": "-0.11 0.38 0.92", "quadrupole_coupling_eQVzz/h_MHz": {"HSE06": 0.99, "DD-PBE0": 0.97, "r²SCAN": 0.92, "PBEsol": 0.88}, "η_in_HSE06": 0.86}, {"nucleus": "¹⁷⁷Hf", "count": 1, "place_Å": "0.19 -1.48 2.32", "from_the_nearest_atom_with_the_most_spin_Å": 2.21, "neighbours": "7 O at 2.00 to 2.29 Å and 1 H at 2.21 Å", "spin_on_each_atom": {"HSE06": 0.045, "DD-PBE0": 0.045, "r²SCAN": 0.044, "PBEsol": 0.052}, "spin_in_its_sphere_in_HSE06": {"p": 0.003, "d": 0.046}, "isotropic_a_MHz": {"HSE06": 7.86, "DD-PBE0": 7.67, "r²SCAN": 5.75, "PBEsol": 7.47}, "axial_b_MHz": {"HSE06": 6.42, "DD-PBE0": 6.48, "r²SCAN": 6.24, "PBEsol": 6.52}, "principal_values_in_HSE06_MHz": [20.7, 1.63, 1.24], "axis_of_b_in_HSE06": "0.04 -0.23 0.97"}], "agreement_between_methods": {"about": "Each is against HSE06. The overlap is 1 − Σ|s − s′|/Σ(|s| + |s′|) over all atoms, and is 1 where their spins are the same. The counts and the mean are over the shells above that have a principal value of 5 MHz or more in HSE06, and the mean is of the changes' sizes, in the principal value whose axis lies nearest to that of HSE06's largest. DD-PBE0 has nearly HSE06's share of exact exchange in this host, so their agreement is little test.", "DD-PBE0": {"overlap_of_the_atoms'_spins": 0.99, "shells_with_the_same_sign_of_a": "8 of 8", "same_strongest_shell": true, "mean_change_in_the_largest_principal_value_percent": 1}, "r²SCAN": {"overlap_of_the_atoms'_spins": 0.99, "shells_with_the_same_sign_of_a": "8 of 8", "same_strongest_shell": true, "mean_change_in_the_largest_principal_value_percent": 8}, "PBEsol": {"overlap_of_the_atoms'_spins": 0.93, "shells_with_the_same_sign_of_a": "8 of 8", "same_strongest_shell": true, "mean_change_in_the_largest_principal_value_percent": 11}}, "host_crystal": {"space_group": "Pca2_1", "primitive_cell_Å": ["0.0000 5.0301 0.0000", "0.0000 0.0000 5.0588", "5.2461 0.0000 0.0000"], "supercell_matrix": [[-2, 1, -1], [1, -2, -1], [-1, -2, 1]], "nearest_image_Å": 12.4}, "run_times": ["a rough start in PBEsol or PBEsol+U, an HSE06 relaxation, and the couplings in HSE06 and then in the three other methods, in VASP (145 atoms): 6,916 s on 16 vCPUs (Intel Xeon)."]}